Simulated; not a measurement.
{"formula": "PbTiO3", "space_group": "C2/c", "property": "point defect", "of": {"defect": "Bi on Pb's site"}, "method": {"name": "r²SCAN supercell at one k-point, searched from several starting structures in PBEsol, corrected for its size, and set against HSE06's band edges", "program": "VASP 6.6.1, with our DFT code for the band edges and the permittivity, and pydefect 0.10.1 for the correction"}, "notes": ["Charges from +1 to −3 were calculated, in a supercell of 60 atoms whose images lie 9.5 Å apart. There, at one mean-value k-point, away from Γ, VASP relaxed 19 defect structures with PBEsol, and then, with r²SCAN, the best at each charge that the defect held. A relaxation stops, often at its first step in the second functional, once it is predicted to gain under 4 meV more in the first or 8 meV in the second, and that gain is counted. One that runs out of steps may have up to 50 meV left. The size correction (after Kumagai and Oba) uses a static permittivity of 22 to 56 by axis.", "Spin–orbit coupling is left out, and could move a level in the 6p shell of Bi by half an eV or more, though hardly one in its 6s shell.", "The remaining notes are on the crystal's structure and ground state.", "In a wide-gap oxide of Ti, V, Nb, Ta, Mo or W, the gap in r²SCAN is typically 0 to 15% below the measured edge of absorption, by our tests."], "caution": "Some of these results are doubtful; see the notes after them.", "structure": {"cell": {"a": 10.282, "b": 11.968, "c": 5.163, "beta": 88.39}, "sites": [["Pb", "8f", 0.1973, 0.1523, 0.2499], ["Ti", "4e", 0, 0.4304, 0.25], ["Ti", "4e", 0, 0.6977, 0.25], ["O", "8f", 0.0962, 0.4388, 0.9158], ["O", "8f", 0.102, 0.323, 0.4198], ["O", "8f", 0.1381, 0.2159, 0.8516]], "relaxed_in": "r²SCAN", "starting_structure": "a calculated one from the Alexandria database"}, "values": {"host_band_gap_eV": 3.85, "stable_charges": [1], "further_charges_may_be_stable": true, "transition_levels": [], "formation_energy_with_fermi_level_at_valence_band_top_eV": {"+1": -2.09}, "formation_energy_with_fermi_level_in_mid_gap_eV": -0.16, "growth_for_these_energies": {"favours_the_defect": "most", "chemical_potentials_from_elements_at_0_K_eV": {"Bi": 0.0, "Pb": -0.29}, "in_equilibrium_with": ["the phases into which the crystal would decompose, in its place", "elemental Bi", "solid PbO from the Materials Project", "solid PbTi₃O₇ from the Materials Project", "solid Bi₄Ti₃O₁₂ from the Materials Project"]}}, "ground_state": {"method": "r²SCAN", "program": "our DFT code", "energy_above_hull_meV_per_atom": 44, "magnetic_order": "none"}, "notes_on_the_results": {"notes": ["Aligned by the mean electrostatic potential, HSE06's valence-band top lies 0.45 eV below r²SCAN's, and its conduction-band bottom 0.42 eV above r²SCAN's, whose gap is 2.99 eV with the supercell's settings. These values leave out spin–orbit coupling, which narrows the ground state's gap by 0.09 eV. Unless it is said below, a deep level stays put while those edges move, so its depth changes by that edge's shift.", "At a charge of +1, it has 5 O at 2.14 to 2.56 Å, where Pb had 5 O at 2.29 to 2.73 Å. At a charge of −1, it has 2 O at 2.19 Å, where Pb had 5 O at 2.29 to 2.73 Å (of which 3 O are now 2.99 to 3.26 Å away), and lies 0.5 Å off the site. At a charge of −3, it has 1 O at 2.24 Å, where Pb had 5 O at 2.29 to 2.73 Å (of which 4 O are now 3.25 to 4.44 Å away), and lies 1.7 Å off the site.", "Lower forms of this crystal don't count as competing phases. So where a listed phase is only such a form with defects in it, as judged by its atoms' distances to their neighbours, its energy is raised by this crystal's height above that form. These energies put the crystal 17 meV per atom above its competing phases of other formulas, which is within the functional's error, so it is taken as level with them, which narrows the chemical potentials' range or fixes them.", "The following capture's numbers are only for information, and aren't settled, since the energy of one of its two charges isn't. At a charge of −3 the defect can capture a hole from the valence-band top, which frees 2.97 eV. The atoms then move, by 4.1 amu^½ Å in mass-weighted distance, and give 0.57 eV to phonons, so the emission peaks at 2.40 eV. Of that relaxation, 0.33 eV is the correction for the cell's size, mostly for the ions' polarisation beyond it. The motion and its forces are only those within the cell. By the forces that set off that motion, the phonons' mean energy is 42 meV, and so the Huang–Rhys factor is 13. That makes the band 0.36 eV wide at half its height in the cold, and 0.44 eV at 300 K. The two states' parabolas cross 2.5 eV up, which is the classical barrier to capture without light. Any error in HSE06's gap passes into these energies. This capture is at the level (−2/−3), 2.97 eV above the valence-band top and 0.89 eV below the conduction-band bottom. That isn't among the levels above, since the state at a charge of −2 misses being stable by 0.19 eV where it comes nearest. In that state, with one unpaired electron and 71% of the atoms' spin on one Bi, it has 1 O at 2.17 Å, where Pb had 5 O at 2.29 to 2.73 Å (of which 4 O are now 3.02 to 4.21 Å away), and lies 1.5 Å off the site.", "At a charge of −1, but for the move of the conduction-band bottom to HSE06's, electrons are bound hardly more deeply than in the perfect crystal, if at all, and may lie on the host. So that charge isn't counted. At a charge of −3, but for the move of the conduction-band bottom to HSE06's, electrons are bound hardly more deeply than in the perfect crystal, if at all, and may lie on the host. So that charge isn't counted. Whether a charge more negative than +1 is stable isn't known, since that turns on an energy that this method can't give.", "These numbers aren't settled, and are only for information. With the Fermi level at the valence-band top, the formation energy came out at 1.15 eV at a charge of 0, 4.13 eV at −1, 7.47 eV at −2 and 10.44 eV at −3. Counted from the valence-band top, the runs put the level (+1/−1) at 3.11 eV and the level (−1/−3) at 3.15 eV.", "O₂ is taken as no richer than at 1000 K and 1 bar, and all else is at 0 K. With the Fermi level less than 2.09 eV above the valence-band top its energy is below zero, so it would form until it had pushed the Fermi level back.", "No charge more positive than +1 was calculated, so this Bi was never pentavalent, and a level may be missing low in the gap. Only the nearest neighbours are listed, so longer bonds may be left out. In such a compound of Pb and Ti, HSE06's gap may be too wide as well as too narrow, and the levels' depths err with it. The edges' error also passes into the formation energies of charged states, and of those with a shallow or localised carrier.", "The remaining notes are on the crystal's structure and ground state.", "The crystal's relaxation moved far from the starting structure.", "The crystal lies 44 meV per atom above another structure of this formula, a measured one (COD 2107521) in space group P4mm."], "on_the_method": {"known_error": "Twenty donors' levels were 0.15 eV from measured ones on average, but the seven deeper than 0.1 eV were 0.4 off and the worst 1.4; formation energies were 0.5 eV off for Schottky and Frenkel pairs, nearly all in halides, and a like calculation of neutral oxygen vacancies was 0.8 eV off."}}, "run_times": {"this_property": ["Our DFT code, r²SCAN single point (20 atoms, 30 k-points): 6 s on 4 vCPUs (AMD EPYC).", "Our DFT code, HSE06 single point with band energies (20 atoms, 16 k-points, bands at 3 k-points): 80 s on 16 vCPUs (Intel Xeon).", "Our DFT code, r²SCAN single point with band energies (20 atoms, 54 k-points, bands at 4 k-points): 16 s on 4 vCPUs (Intel Xeon).", "Our DFT code, r²SCAN DFPT Γ-point phonons, permittivity and Born charges with their ground state (20 atoms, 30 k-points, further k-points of its own for the field's response): 29 s on 16 vCPUs (AMD EPYC).", "pydefect, finite-size charge corrections, 30 runs: 2 to 3 s each on 4 vCPUs, summing to 65 s.", "Its runs, timed or not, include those on the perfect crystal, and any on an element, but not those behind its hull of competing phases."]}}